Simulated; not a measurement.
{"formula": "C11H4O3S2", "space_group": "P2_1", "property": "Bader charges", "method": {"name": "r²SCAN+rVV10, with Bader's analysis of the density", "program": "our DFT code", "known_error": "In our tests on over 100 crystals, our DFT code's and VASP's mean charges of an element differed by 0.01 e in the median, and by about 0.3 e at most, in perchlorates, where our DFT code's match a calculation with all the electrons."}, "notes": ["Sites are numbered by element in the order of the structure's list, and are given only where an element's atoms differ by 0.05 e or more.", "A Bader charge is not an oxidation state: in a salt it's usually smaller, and in an alloy it also counts how the atoms share the space.", "Our own script averages the atoms' charges, and gives any maximum of the density on a bond between two like atoms of a non-metal or metalloid to those atoms."], "caution": "The crystal's structure or ground state is in some doubt; see the notes after the results.", "values": {"mean_charges_e": {"C": 0.2, "H": 0.12, "O": -1.19, "S": 0.47}, "charges_of_unlike_sites_e": {"C1": 1.03, "C2": -0.23, "C3": -0.25, "C4": -0.26, "C5": 0.0, "C6": -0.01, "C7": -0.22, "C8": 1.02, "C9": -0.01, "C10": 1.07, "C11": 0.01, "H1": 0.09, "H2": 0.14, "H3": 0.08, "H4": 0.16}, "mean_basin_volumes_Å3": {"C": 9.4, "H": 6.2, "O": 17.8, "S": 22.3}}, "structure": {"cell": {"a": 3.671, "b": 10.404, "c": 12.287, "beta": 97.96}, "sites": [["C", "2a", 0.0162, 0, 0.1633], ["C", "2a", 0.106, 0.8667, 0.1845], ["C", "2a", 0.1637, 0.653, 0.2681], ["C", "2a", 0.2087, 0.5228, 0.3097], ["C", "2a", 0.2312, 0.778, 0.1138], ["C", "2a", 0.262, 0.6565, 0.1617], ["C", "2a", 0.3037, 0.2983, 0.3651], ["C", "2a", 0.3039, 0.1786, 0.4232], ["C", "2a", 0.3371, 0.4459, 0.2292], ["C", "2a", 0.3826, 0.526, 0.1323], ["C", "2a", 0.3935, 0.3181, 0.2603], ["H", "2a", 0.0977, 0.0386, 0.0868], ["H", "2a", 0.2924, 0.8036, 0.0328], ["H", "2a", 0.4268, 0.0968, 0.3841], ["H", "2a", 0.4964, 0.2422, 0.2125], ["O", "2a", 0.1412, 0.5667, 0.7752], ["O", "2a", 0.1765, 0.1659, 0.5099], ["O", "2a", 0.499, 0.9929, 0.9512], ["S", "2a", 0.0348, 0.7995, 0.3095], ["S", "2a", 0.1542, 0.4379, 0.4237]], "relaxed_in": "r²SCAN+rVV10", "starting_structure": "a measured one from the Crystallography Open Database"}, "ground_state": {"method": "r²SCAN+rVV10", "program": "our DFT code", "energy_above_hull_meV_per_atom": 327, "magnetic_order": "none"}, "notes_on_the_results": {"notes": ["The basins leave out 3% of the cell, where the density is under 0.001 electrons per bohr³.", "The remaining notes are on the crystal's structure and ground state.", "In our tests on crystals of molecules, so narrow a gap in r²SCAN+rVV10 was typically 25 to 40% narrower than HSE06's, which may itself be too narrow."]}, "run_times": {"this_property": ["Our DFT code, r²SCAN+rVV10 single point with Bader charges (40 atoms, 90 k-points): 33 s on 16 vCPUs (AMD EPYC)."]}}